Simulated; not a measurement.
{"formula": "Sr2RhTeO6", "space_group": "C2/m", "property": "electric field gradients and quadrupole couplings", "method": {"name": "r²SCAN", "program": "dft", "known_error": "In our tests on 74 crystals, none a known magnet or with a U, 83 quadrupole couplings lay typically 10% from the measured ones, but small ones can be far off, and in four salts with nearly degenerate d orbitals Fe's Mössbauer splittings were mostly 1.6 to 3 times too large."}, "notes": ["The gradients are for atoms at rest. Vzz is the tensor's principal value of largest size. A coupling is the size of eQVzz/h, for the isotope's tabulated quadrupole moment Q (Stone, IAEA, INDC(NDS)-0833, 2021). A site's number counts its element's sites in the structure's order.", "Spin–orbit coupling is left out, which can move the gradients at and beside Te. In our tests it moved some heavy elements' by next to nothing, and Bi's in Bi₂Se₃ by over half.", "The gradients are those of the magnetic state, whose order, uneven filling of the orbitals or slight distortion can give a site a gradient or an asymmetry that the structure's symmetry forbids. Where it makes a site's atoms differ, the largest is given. An NQR line leaves out the hyperfine field of that order, which would split it.", "The remaining notes are on the crystal's structure and ground state.", "The magnetic orders were compared without spin–orbit coupling, which is strong on Rh, and can change which is lowest.", "r²SCAN can choose the wrong magnetic order, or give one to a crystal that really has none."], "caution": "The crystal's structure or ground state is in some doubt; see the notes after the results.", "values": {"sites": {"Sr": {"Vzz_1e21_V_per_m2": -6.8, "asymmetry": 0.39, "isotope": "87Sr", "quadrupole_coupling_size_MHz": 50.2, "highest_NQR_line_MHz": 8.25}, "Rh": {"Vzz_1e21_V_per_m2": -27.8, "asymmetry": 0.07}, "Te": {"Vzz_1e21_V_per_m2": -12.4, "asymmetry": 0.17}, "O1": {"Vzz_1e21_V_per_m2": 11.8, "asymmetry": 0.16, "Vzz_axis": "towards a neighbouring Te", "isotope": "17O", "quadrupole_coupling_size_MHz": 7.32, "highest_NQR_line_MHz": 2.18}, "O2": {"Vzz_1e21_V_per_m2": 10.7, "asymmetry": 0.4, "Vzz_axis": "towards a neighbouring Te", "isotope": "17O", "quadrupole_coupling_size_MHz": 6.6, "highest_NQR_line_MHz": 1.92}}}, "structure": {"cell": {"a": 10.849, "b": 5.404, "c": 4.955, "beta": 108.2}, "sites": [["Sr", "4i", 0.2284, 0, 0.7164], ["Rh", "2a", 0, 0, 0], ["Te", "2d", 0, 0.5, 0.5], ["O", "4i", 0.3293, 0, 0.2347], ["O", "8j", 0.0722, 0.25, 0.3024]], "relaxed_in": "r²SCAN", "starting_structure": "a calculated one from the Alexandria database"}, "ground_state": {"method": "r²SCAN", "program": "dft", "energy_above_hull_meV_per_atom": 87, "magnetic_order": "antiferromagnetic"}, "notes_on_the_results": {"notes": ["By Löwdin's projections, O1's p orbital along the axis of Vzz holds 1.47 electrons, and the two across it 1.78 each on average; O2's p orbital along the axis of Vzz holds 1.49 electrons, and the two across it 1.75 each on average. These counts move charge from anions to cations, so they compare only between sites with like neighbours, and to about 0.03 electron. In our tests such counts followed large changes of a gradient, but not always those of about 10%.", "The remaining notes are on the crystal's structure and ground state.", "Without a U, the gap in r²SCAN of a compound with moments on an open d shell can be several times too narrow."]}, "run_times": {"this_property": ["r²SCAN single point with electric field gradients (20 atoms, 168 k-points, spin-polarised): 60 s on 16 vCPUs (AMD EPYC).", "r²SCAN single point (20 atoms, 168 k-points, spin-polarised): 75 s on 16 vCPUs (AMD EPYC).", "Together these used 36 vCPU-minutes."]}}